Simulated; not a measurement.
{"formula": "Mg3Al2Si3O12", "space_group": "Ia-3d", "property": "the elastic constants, and the bulk, shear and Young's moduli", "method": {"name": "small strains, starting from the crystal as relaxed in rev-vdW-DF2", "program": "VASP 6.6.1", "run_in": "rev-vdW-DF2", "as_run": ["VASP strained the relaxed crystal, in rev-vdW-DF2."], "in_general": "The cell is strained slightly along each independent direction, its atoms are relaxed, and the elastic constants are read from the stresses, in the ground state's own method and magnetic order. The moduli are Hill's means for a dense polycrystal at 0 K. They say how a perfect crystal gives at first, and nothing of when it yields or breaks. Our DFT code, VASP or ABINIT gives the forces and stresses, and our own scripts fit the constants to them. Outside our DFT code they also relax the atoms, and they correct VASP's stress for its cutoff."}, "notes": ["VASP strained the relaxed crystal, in rev-vdW-DF2."], "values": {"bulk_modulus_in_GPa": 163, "shear_modulus_in_GPa": 87, "Young's_modulus_in_GPa": 222}, "structure": {"cell": {"a": 11.512}, "sites": [["Mg", "24c", 0.125, 0, 0.25], ["Al", "16a", 0, 0, 0], ["Si", "24d", 0.375, 0, 0.25], ["O", "96h", 0.0327, 0.5512, 0.3468]], "relaxed_in": "rev-vdW-DF2", "starting_structure": "a measured one from the Crystallography Open Database"}, "notes_on_the_results": {"notes": ["Elastic constants in GPa (atoms relaxed under strains of about 1%): C₁₁ = 282, C₁₂ = 104, C₄₄ = 86.0.", "A polycrystal, by Hill's mean: bulk modulus 163 GPa, shear modulus 87.2 GPa, Young's modulus 222 GPa, Poisson's ratio 0.27."]}, "run_times": {"this_calculation": ["The learned potential PET-OMat, finite-difference Hessian to precondition DFT's relaxation, 3 runs (80 atoms): 13 to 29 s each on 4 vCPUs (AMD EPYC), summing to 70 s.", "VASP, rev-vdW-DF2 relaxation in a fixed cell for the elastic constants, 3 runs (80 atoms, 3×3×3 k-mesh): from 5.9 min (2 steps) to 42 min (4 steps) on 32 vCPUs, summing to 71 min.", "Together these used 38 vCPU-hours."]}}